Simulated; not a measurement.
{"formula": "Mg3Cu7Si4", "space_group": "C2/m", "property": "optical response and colour of a metal", "method": {"name": "r²SCAN", "program": "dft", "known_error": "In our tests on 21 metals, its reflectance near 633 nm missed the measured one by 4 percentage points in the median, but by 19 to 28 in copper, TiN and AuAl₂, and in an earlier test by 38 in VN."}, "notes": ["The spectrum is that of independent particles, without local fields or spin–orbit coupling. The free electrons' damping isn't calculated, but taken as 0.1 eV. The transitions between bands are smeared by 0.1 eV, and their lifetimes, which would smooth peaks and dips, are left out.", "A reflectance is a flat surface's at normal incidence, and the colour is that of its mirror reflection in daylight. They and ε are means over polarisations. The film is free-standing and has that mean ε, and the sunlight is AM1.5G. The sphere is far smaller than the wavelength, and a value for a range is a mean over photon energy.", "r²SCAN puts the filled d bands of Cu too high, so any transitions from them begin too low, in a true metal by some tenths of an eV.", "The lowest plasmon is taken as the first energy at which ε₁ rises through zero with an ε₂ under 2, or under 5 if that zero is sharp. The strongest peak of energy loss can lie far higher. Over 8 eV ε₁ often grazes zero, so the plasmon can be many eV wide, and another zero could have counted. Its energy hasn't been tested against measurement."], "values": {"unscreened_plasma_energy_of_free_electrons_eV": 5.26, "least_unscreened_plasma_energy_over_polarisations_eV": 4.38, "polarisation_of_plasmon_and_onset": "in the direction in which the crystal conducts best", "lowest_plasmon_eV": 16.33, "interband_onset_eV": null, "reflectance_percent": {"450 nm": 52, "550 nm": 60, "633 nm": 62, "650 nm": 62}, "permittivity_at_633_nm": {"ε1": -6.4, "ε2": 22}, "interband_ε2": {"0.5 eV": 52, "0.75 eV": 41, "1 eV": 33, "1.25 eV": 30, "1.5 eV": 27, "2 eV": 21, "3 eV": 14, "5 eV": 6.4}, "plasmonic_quality_−ε1/ε2_at_633_nm": 0.29, "colour_CIELAB": {"L*": 81, "a*": 1, "b*": 6, "C*": 6}, "sunlight_absorbed_by_an_opaque_piece_percent": 36, "daylight_through_a_10_nm_film_percent": 24, "width_of_hyperbolic_range_eV": 0.0, "absorption_of_a_small_sphere_in_water_um2_per_um3": {"400 to 700 nm": 16, "700 to 1350 nm": 4.7}, "mean_interband_ε2_from_800_to_2500_nm": 35}, "structure": {"cell": {"a": 14.394, "b": 3.941, "c": 8.495, "beta": 124.55}, "sites": [["Mg", "2a", 0, 0, 0], ["Mg", "4i", 0.3233, 0, 0.3322], ["Cu", "2c", 0, 0, 0.5], ["Cu", "4i", 0.1349, 0, 0.3956], ["Cu", "4i", 0.3096, 0, 0.9732], ["Cu", "4i", 0.4973, 0, 0.7224], ["Si", "4i", 0.1111, 0, 0.8291], ["Si", "4i", 0.3239, 0, 0.7013]], "relaxed_in": "r²SCAN", "starting_structure": "a calculated one from the Alexandria database"}, "ground_state": {"method": "r²SCAN", "program": "dft", "energy_above_hull_meV_per_atom": 79, "magnetic_order": "none"}, "notes_on_the_results": {"notes": ["The free electrons' plasma energy is 5.26 eV (6.2 along b, 5.1 at 17° from a and 4.4 at 51° from c). The plasmon is given for light polarised in the direction in which the crystal conducts best. That polarisation's ε₁ first rises through zero at 2.46 eV, but with an ε₂ of 11 that is too damped to count as a plasmon. The lowest zero that is sharp, or has little loss, is the plasmon at 16.33 eV.", "For light polarised in the direction in which the crystal conducts best, the ε₂ of the transitions between bands is already over 1 at 0.3 eV, the lowest energy that is looked at, so no onset is given. A clear window, in which it stays under 1 just above the plasmon, is looked for only where the plasmon lies under 5 eV.", "At 633 nm, depending on the polarisation, the reflectance runs from 58 to 66%, a contrast of 8 points.", "The absorption of a small sphere of it in water has no strong, clear peak between 0.5 and 5 eV, but rises to 82 μm² per μm³ by 5 eV. The sphere's plasmon needs ε₁ near −3.5 and a small ε₂.", "From 2.46 eV to 3.22 eV, ε₁ is negative for one polarisation and positive for another, and that is the widest of several such stretches. But to count as hyperbolic it has to be larger in size than ε₂ in both, and no such range is 0.05 eV wide. Within that stretch it comes nearest at 2.72 eV, where ε is −6.0 + 13i at 11° from c and 2.9 + 13i along b."]}, "run_times": {"this_property": ["r²SCAN single point with independent-particle optics (14 atoms, 324 k-points, 162-point k-mesh for the optics, 154 bands, k·p interpolation between the k-points): 88 s on 16 vCPUs (Intel Xeon)."]}}